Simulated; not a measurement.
{"formula": "MgMn4Rh5", "space_group": "P4/mmm", "property": "Bader charges", "method": {"name": "r²SCAN, with Bader's analysis of the density", "program": "our DFT code", "known_error": "In our tests on over 100 crystals, our DFT code's and VASP's mean charges of an element differed by 0.01 e in the median, and by about 0.3 e at most, in perchlorates, where our DFT code's match a calculation with all the electrons."}, "notes": ["Sites are numbered by element in the order of the structure's list, and are given only where an element's atoms differ by 0.05 e or more.", "A Bader charge is not an oxidation state: in a salt it's usually smaller, and in an alloy it also counts how the atoms share the space.", "Our own script averages the atoms' charges, and gives any maximum of the density on a bond between two like atoms of a non-metal or metalloid to those atoms.", "Electrons between the atoms, as in an electride, count as an atom's unless the density has a maximum there.", "The remaining notes are on the crystal's structure and ground state.", "r²SCAN can give a metal moments that are too large, or that the real one lacks, and can choose the wrong order.", "r²SCAN's large moments on Mn made several metals' volumes over 5% too large in our tests."], "structure": {"cell": {"a": 3.041, "c": 15.147}, "sites": [["Mg", "1a", 0, 0, 0], ["Mn", "2g", 0, 0, 0.2026], ["Mn", "2g", 0, 0, 0.4007], ["Rh", "1d", 0.5, 0.5, 0.5], ["Rh", "2h", 0.5, 0.5, 0.1058], ["Rh", "2h", 0.5, 0.5, 0.3024]], "relaxed_in": "r²SCAN", "starting_structure": "a calculated one from the Alexandria database"}, "values": {"mean_charges_e": {"Mg": 1.58, "Mn": 0.82, "Rh": -0.97}, "charges_of_unlike_sites_e": {"Rh1": -0.8, "Rh2": -1.22, "Rh3": -0.8}, "mean_basin_volumes_Å3": {"Mg": 5.1, "Mn": 10.4, "Rh": 18.7}}, "ground_state": {"method": "r²SCAN", "program": "our DFT code", "energy_above_hull_meV_per_atom": 2, "magnetic_order": "antiferromagnetic"}, "run_times": {"this_property": ["Our DFT code, r²SCAN single point with Bader charges (20 atoms, 324 k-points, spin-polarised): 56 s on 16 vCPUs (AMD EPYC)."]}}